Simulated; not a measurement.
{"formula": "Ti2Pd9Pt", "space_group": "P4/mmm", "property": "plasma frequency and Fermi velocity", "method": {"name": "r²SCAN", "program": "The DFT code and BoltzTraP2 26.3.1", "known_error": "In our tests on 28 metals, its plasma frequencies missed the measured ones by 13% in the median and were mostly too high, most of all in the magnets Fe and FeSn, at 1.7 and 2.6 times the measured."}, "notes": ["BoltzTraP2 interpolated the bands from 760 irreducible k-points. The sums over the Fermi surface are at 300 K, without spin–orbit coupling. The plasma frequency is Drude's, unscreened. All electrons are taken to have one mean free path λ, which isn't calculated. Correlations that make electrons heavier are left out."], "values": {"plasma_frequency_eV": 3.44, "rms_fermi_velocity_1e5_m_per_s": 3.0, "resistivity_times_mean_free_path_1e-16_ohm_m2": 16.2, "lowest_plasma_frequency_eV": 2.08, "highest_plasma_frequency_eV": 3.94, "resistivity_times_mean_free_path_along_best_axis_1e-16_ohm_m2": 12.8, "resistivity_times_mean_free_path_along_worst_axis_1e-16_ohm_m2": 35.3}, "structure": {"cell": {"a": 3.9, "c": 11.732}, "sites": [["Ti", "2g", 0, 0, 0.3296], ["Pd", "1c", 0.5, 0.5, 0], ["Pd", "2e", 0, 0.5, 0.5], ["Pd", "2h", 0.5, 0.5, 0.3368], ["Pd", "4i", 0, 0.5, 0.1743], ["Pt", "1a", 0, 0, 0]], "relaxed_in": "r²SCAN", "starting_structure": "a calculated one from the Alexandria database"}, "ground_state": {"method": "r²SCAN", "program": "dft", "energy_above_hull_meV_per_atom": 48, "magnetic_order": "none"}, "notes_on_the_results": {"notes": ["The plasma frequency is 3.94 eV in the ab plane and 2.08 along c, with a root mean square of 3.44. On their own k-mesh, these sums have 0.75 states per eV and atom at the Fermi level.", "The resistivity times λ is 12.8 × 10⁻¹⁶ Ω m² in the ab plane and 35.3 along c, with a harmonic mean of 16.2."]}, "run_times": {"this_property": ["r²SCAN single point with band energies (12 atoms, 256 k-points, bands at 56 k-points): 15 s on 4 vCPUs (AMD EPYC).", "r²SCAN single point with band energies, 6 runs (12 atoms, 256 k-points): from 10 s (bands at 126 k-points) to 57 s (bands at 760 k-points) on 16 vCPUs, summing to 2.6 min.", "BoltzTraP2, band interpolation and Boltzmann transport, 4 runs (12 atoms, 10 bands): from 4 s (56 irreducible k-points) to 9 s (760 irreducible k-points) on 4 vCPUs (AMD EPYC), summing to 22 s.", "Together these used 45 vCPU-minutes."]}}